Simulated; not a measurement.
{"formula": "Ba2CuWO6", "space_group": "I4/mmm", "property": "dielectric response", "method": {"name": "r²SCAN finite displacements for the vibrations and the Born charges, by forces and Berry phases, and HSE06 perturbation theory for the electronic permittivity, at 0 K, in its magnetic order and averaged over that order's domains", "program": "dft", "known_error": "In our tests of this method on magnetic insulators in which HSE06 gave a value, most of them with a U, the electronic permittivity was typically 5% from the measured one (12 crystals, whose mean errors reached 10%), and the static one typically 7% (15, many measured at room temperature, whose mean errors reached 21%)."}, "notes": ["Perturbation theory here doesn't take r²SCAN with spin, so the electronic permittivity is HSE06's, on the same structure.", "The indices and the reflectance, at normal incidence, hold well below the gap and above the vibrations, and the polarisability is by Clausius and Mossotti's relation. A single permittivity is a mean over directions, and the single index and the reflectance follow from the mean electronic permittivity. The principal indices are listed lowest first, and the birefringence is their spread.", "Tensors have x along a and y in the plane of a and b, and a Born tensor is that of the atom at its site's listed position, with a row for each direction of the field. An element's sites are numbered in the structure's order.", "The listed frequencies are harmonic, at Γ and transverse, with each degenerate set given once. Stability away from Γ wasn't calculated.", "The values leave out spin–orbit coupling.", "The remaining notes are on the crystal's structure and ground state.", "A measured crystal that otherwise matches it is reported with a distortion to a lower symmetry, which the calculated one lacks.", "r²SCAN can choose the wrong magnetic order, or give one to a crystal that really has none."], "caution": "Some of these results are doubtful; see the notes after them.", "values": {"static_permittivity": 23.0, "electronic_permittivity": 4.56, "ionic_permittivity": 18.4, "refractive_index": 2.13, "principal_refractive_indices": [2.056, 2.173, 2.173], "birefringence": 0.117, "reflectance_below_the_gap": 0.131, "electronic_polarisability_Å3_per_formula_unit": 17.5, "static_permittivity_tensor": [[21.4, 0, 0], [0, 21.4, 0], [0, 0, 26.0]], "electronic_permittivity_tensor": [[4.72, 0, 0], [0, 4.72, 0], [0, 0, 4.23]], "born_charges_e": [{"site": "Ba", "mean": 2.82, "tensor": [[2.79, 0, 0], [0, 2.79, 0], [0, 0, 2.89]]}, {"site": "Cu", "mean": 2.69, "tensor": [[3.0, 0, 0], [0, 3.0, 0], [0, 0, 2.08]]}, {"site": "W", "mean": 7.68, "tensor": [[8.14, 0, 0], [0, 8.14, 0], [0, 0, 6.78]]}, {"site": "O1", "mean": -2.69, "tensor": [[-2.06, 0, 0], [0, -2.06, 0], [0, 0, -3.96]]}, {"site": "O2", "mean": -2.66, "tensor": [[-3.15, -1.52, 0], [-1.52, -3.15, 0], [0, 0, -1.68]]}], "infrared_active_frequencies_cm-1": [117, 125, 141, 235, 274, 291, 323, 565, 582], "permittivity_that_each_adds": [4.17, 1.72, 1.23, 3.31, 0.48, 4.46, 1.4, 0.47, 1.18], "other_optical_frequencies_cm-1": [89, 98, 101, 149, 251, 416, 437, 555, 583, 819], "highest_polar_longitudinal_frequency_cm-1": 745}, "measured": ["Measured on Ba2CuWO6 (I4/m): highest zone-centre phonon 836.5 cm⁻¹ (polycrystal, 295 K, Raman)."], "structure": {"cell": {"a": 5.543, "c": 8.779}, "sites": [["Ba", "4d", 0, 0.5, 0.25], ["Cu", "2a", 0, 0, 0], ["W", "2b", 0, 0, 0.5], ["O", "4e", 0, 0, 0.2821], ["O", "8h", 0.2536, 0.2536, 0]], "relaxed_in": "r²SCAN", "starting_structure": "a calculated one from the Materials Project"}, "ground_state": {"method": "r²SCAN", "program": "dft", "energy_above_hull_meV_per_atom": 12, "magnetic_order": "antiferromagnetic"}, "notes_on_the_results": {"notes": ["Of the 18.4 that the ions add to the mean permittivity, 4.46 comes from the vibration at 291 cm⁻¹ (kinetic energy 76% O and 24% W), 4.17 from that at 117 cm⁻¹ (52% Ba, 25% W and 23% O) and 3.31 from that at 235 cm⁻¹ (48% O and 47% Cu). The polar vibrations' mean frequency, weighted by what each adds and taken over inverse squares, is 173 cm⁻¹.", "The lowest optical vibration's kinetic energy is 100% O, and the highest one's 100% O.", "Where the gap without exact exchange is narrow or closed, as it is here, HSE06's electronic permittivity can be far off.", "The structure's symmetry forbids piezoelectricity.", "For comparison, the crystal was relaxed again and calculated wholly in PBEsol, with a U of 7 eV on Cu and 6.2 eV on W. Its volume there is 1.7% smaller. That gives a mean electronic permittivity of 5.59 and a static one of 26.7, with the lowest vibration at 55 cm⁻¹. That relaxation, and any run in PBEsol with phonons or Berry phases, count in this record's times, but not in its values.", "The remaining notes are on the crystal's structure and ground state.", "Without a U, the gap in r²SCAN of a compound with moments on an open d shell can be several times too narrow."]}, "run_times": {"this_property": ["r²SCAN finite-difference Γ-point phonons with their ground state (20 atoms, 98 k-points, spin-polarised): 31 min on 16 vCPUs (AMD EPYC).", "r²SCAN single point with Berry-phase polarisation, 19 runs (20 atoms, 7×7×7 k-mesh, spin-polarised): 3.3 to 8.5 min each on 16 vCPUs (AMD EPYC), summing to 1.7 h.", "HSE06 single point (20 atoms, 32 k-points, spin-polarised): 59 s on 16 vCPUs (AMD EPYC).", "HSE06 DFPT permittivity and Born charges with their ground state (20 atoms, 32 k-points, spin-polarised): 18 min on 32 vCPUs (AMD EPYC).", "PBEsol+U single point, 4 runs (20 atoms, spin-polarised): from 9 s (24 k-points, light settings) to 19 s (32 k-points) on 4 vCPUs (AMD EPYC), summing to 57 s.", "PBEsol+U single point (20 atoms, 192 k-points, spin-polarised): 24 s on 16 vCPUs (AMD EPYC).", "PBEsol+U search for the lowest filling of the orbitals, 2 runs (20 atoms, 15 k-points, spin-polarised, light settings): 6 to 21 s each on 4 vCPUs (AMD EPYC).", "PBEsol+U relaxation (20 atoms, 32 k-points, spin-polarised, 6 steps): 10 s on 16 vCPUs (AMD EPYC).", "PBEsol+U single point with band energies, 2 runs (20 atoms, 192 k-points, spin-polarised): 20 s (bands at 29 k-points) and 27 s (bands at 98 k-points) on 16 vCPUs (AMD EPYC).", "PBEsol+U DFPT Γ-point phonons, permittivity and Born charges with their ground state (20 atoms, 64 k-points, 400-point k-mesh for the field's response in a reduced basis, spin-polarised): 17 min on 32 vCPUs (AMD EPYC).", "Together these used 54 vCPU-hours."]}}